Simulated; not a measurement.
{"formula": "NbVO4", "space_group": "P2_1/c", "property": "magnetic ground state among collinear orders", "method": {"name": "r²SCAN+U (U = 1 eV on V)", "program": "dft", "known_error": "On oxides and halides with a U in our tests, it told rightly whether a magnet has a net moment or is an antiferromagnet in 158 of 184, missed measured ordered moments by 0.3 μB on average, and gave an order to 10 of 11 that really have none. Its competing phases and elements may have used any of our builds. Put on one zero, their energies agreed within 0.13 meV per atom in nine of ten, but about one magnetic run in fifty ended in another state."}, "notes": ["The moments are spins alone, and a site's is that within a sphere whose radius is about 0.4 of its atom's shortest bond.", "In our tests on oxides, the gap in r²SCAN with a U missed measured ones by 0.5 eV on average, and was about as often too wide as too narrow."], "caution": "Some of these results are doubtful; see the notes after them.", "structure": {"cell": {"a": 5.602, "b": 4.691, "c": 5.581, "beta": 114.42}, "sites": [["Nb", "2a", 0, 0, 0], ["V", "2d", 0.5, 0, 0.5], ["O", "4e", 0.1454, 0.203, 0.3412], ["O", "4e", 0.342, 0.6974, 0.6444]], "relaxed_in": "r²SCAN+U (U = 1 eV on V)", "starting_structure": "a calculated one from the Alexandria database"}, "values": {"magnetic_order": "antiferromagnetic", "kind_of_order_is_decided_in_this_method": true, "net_moment_μB_per_formula_unit": 0.0, "site_moments_μB": {"V": [1.54, -1.54]}, "list_of_orders": [{"order": "the ground state's order (spins opposed in none of the V–V pairs at 3.65 Å, none at 4.69 Å, none at 5.58 Å and all at 5.60 Å)", "energy_meV_per_magnetic_atom": -4.6}, {"order": "parallel spins", "energy_meV_per_magnetic_atom": 0}, {"order": "spins opposed in half of the V–V pairs at 3.65 Å, all at 4.69 Å, all at 5.58 Å and none at 5.60 Å", "energy_meV_per_magnetic_atom": 10.7}, {"order": "spins opposed in half of the V–V pairs at 3.65 Å, none at 4.69 Å, all at 5.58 Å and none at 5.60 Å", "energy_meV_per_magnetic_atom": 11.0}, {"order": "spins opposed in all of the V–V pairs at 3.65 Å, none at 4.69 Å, none at 5.58 Å and all at 5.60 Å", "energy_meV_per_magnetic_atom": 24}]}, "ground_state": {"method": "r²SCAN+U", "program": "dft", "energy_above_hull_meV_per_atom": 15}, "notes_on_the_results": {"notes": ["By their coarse meshes of k-points, the list's energies can be several meV off.", "The crystal lies 15 meV per atom above another structure of this formula, one from OQMD in space group C2/m.", "Spins are parallel out to 5.58 Å, and opposed in all of the V–V pairs at 5.60 Å and in all at 5.63 Å. The spins form alternating (100) layers, 5.1 Å apart.", "This is the lowest state found from 11 collinear starts. The list's distances and energies, per V, are from rougher runs with fewer k-points, on the structure relaxed from parallel spins. With the full k-points, and relaxed only where that promised a gain, this state lies 4.6 meV per V below parallel spins. Relaxing this order promised next to no gain, so its structure is the one to which the parallel start relaxed. The list leaves out further states, from +11.1 up.", "The electrons with a U may settle in several states, and this is the lowest that a search found in this cell."]}}